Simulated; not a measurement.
{"formula": "Cu2CdGeTe3Se", "space_group": "Cm", "property": "infrared spectrum", "method": {"name": "r²SCAN+rVV10, from the harmonic vibrations at Γ and the Born charges, with the response to a field in r²SCAN", "program": "dft", "known_error": "In our tests of r²SCAN on 200 measured infrared and Raman lines of 41 crystals, half of the frequencies were within 1.6% and nine in ten within 7%, soft ones worst, but no intensity was compared with a measurement."}, "notes": ["By symmetry, the optical modes are 12A′ + 9A″, seen in both Raman and infrared spectra.", "Only a few kinds of bond are examined in naming a mode's motion, so it may also stretch others.", "The lines are at their harmonic, transverse frequencies. Stability away from Γ wasn't calculated. Intensities are areas, averaged over directions and for a mole of the formula as it's written. A relative one has the largest as 100. Brackets give the direction of the field that is absorbed. Only the main shares of the kinetic energy are given.", "The remaining notes are on the crystal's structure and ground state.", "r²SCAN+rVV10 puts Cu's and Ag's filled d levels too high, so such a compound's gap is typically 0.6 to 1.1 eV too narrow, and can close.", "With spin–orbit coupling a gap in r²SCAN+rVV10 is usually too narrow, so it needn't be nearer the real one than the gap without."], "caution": "Some of these results are doubtful; see the notes after them.", "values": {"infrared_active_lines": 21, "strongest_line_cm-1": null}, "structure": {"cell": {"a": 8.552, "b": 8.569, "c": 7.204, "beta": 125.82}, "sites": [["Cu", "4b", 0, 0.2371, 0], ["Cd", "2a", 0.4844, 0, 0.4763], ["Ge", "2a", 0.0068, 0, 0.4819], ["Te", "2a", 0.628, 0, 0.2081], ["Te", "4b", 0.1345, 0.2369, 0.7635], ["Se", "2a", 0.0988, 0, 0.2198]], "relaxed_in": "r²SCAN+rVV10", "starting_structure": "a calculated one from the Open Quantum Materials Database"}, "ground_state": {"method": "r²SCAN+rVV10", "program": "dft", "energy_above_hull_meV_per_atom": 25, "magnetic_order": "none"}, "notes_on_the_results": {"notes": ["In r²SCAN+rVV10 the least direct gap is only 0.17 eV, under our limit of 0.3 eV, below which the response to a field may not be converged. So the spectrum's numbers are only as calculated, and none but the number of lines counts as a value.", "The second strongest line, at 218 cm⁻¹, is 80% as strong as the strongest, so a small error could make them change places.", "The Born charges, as means over directions and each element's atoms, are 0.86 for Cu, 2.44 for Cd, 2.32 for Ge, −1.45 for Te and −2.14 for Se. A line's dipole needn't follow from the mean Born charges, since their principal values run from −2.31 to −0.73 for Te and from −2.99 to −1.51 for Se.", "The highest longitudinal wave lies at 245 cm⁻¹.", "Spin–orbit coupling closes the gap in r²SCAN+rVV10, so these values, which leave it out, may be far off."]}, "run_times": {"this_property": ["r²SCAN+rVV10 finite-difference Γ-point phonons with their ground state (8 atoms, 180 k-points): 4.0 min on 16 vCPUs (AMD EPYC).", "r²SCAN DFPT permittivity and Born charges with their ground state (8 atoms, 180 k-points, 1,100-point k-mesh for the density and further k-points of its own for the field's response): 5.0 min on 16 vCPUs (AMD EPYC).", "Together these used 2.4 vCPU-hours."]}}